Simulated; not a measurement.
{"material": "amorphous Nb₅₀Ti₅₀ oxide", "family": "optical oxide films and glasses", "design": {"base": "Ti", "second": "Nb", "second_percent": 50, "third": null, "third_percent": 0, "fourth": null, "fourth_percent": 0}, "nominal_atomic_percent": {"Nb": 15.38, "O": 69.23, "Ti": 15.38}, "method": "One cell of this glass, which learned potentials quenched from the melt and DFT then relaxed. One cell's values scatter about the glass's. Springs kept the hot anions from pairing. So fast a quench leaves more disorder than a real glass has, and the composition may really crystallise or unmix. VASP then calculated the cells in r²SCAN+rVV10 at one k-point, without spin. A cell counts as relaxed if no force is over 0.15 eV/Å. A learned potential proposes how the ions follow a strain or a field, and directions in which it slides are pinned. That can leave one cell's modulus a fifth too high. The moduli are Voigt's averages, an upper bound. Neighbours are counted within 1.32 times the cation's usual distance to its three nearest anions, and their means are over the cations. The mean bond length averages each kind of bond's median. The formation energy is from the elements' crystals and molecules, whose runs had their own cutoff and k-meshes, with no correction. The electrons' responses are plain r²SCAN's. The spectrum is of independent electrons on a finer mesh, with the empty bands raised by HSE06's shift. Tauc's line is fitted where α is 30,000 to 200,000 per cm, and no gap is given where it ends well below the cells' lowest transitions. The index is at 633 nm, from ε∞ in a finite field, with that spectrum's dispersion.", "check_against_measurements": {"summary": "Against measurements on dense films and bulk glasses of oxides and oxynitrides, this method's mean error, and its root-mean-square error in a change, were: density 1% low and 5% (45 cases); Young's modulus 18% low and 21% (29 cases); index 1% high and 3% (34 cases); dielectric constant κ 3% low and 37% (76 cases); Tauc gap 13% low and 23% (31 cases, and 1 with no value). Over amorphous materials of all sorts, they were 1% high and 2% for 50 bond lengths, and 1% high and 13% for 53 coordination numbers. No formation energy or thermal conductivity was compared.", "properties": {"density": {"bar": "met", "least_change_taken_as_resolved": "12%"}, "Young's modulus": {"bar": "missed, with an error in a change of 21% (23% among films), against a bar of 11% and 64% for predicting no change", "least_change_taken_as_resolved": "26%"}, "refractive index": {"bar": "missed, with an error in a change of 4.1% among films, against a bar of 3.5% and 19% for predicting no change", "least_change_taken_as_resolved": "7%"}, "dielectric constant κ": {"bar": "missed, with an error in a change of 37% (45% among films), against a bar of 15% and 90% for predicting no change", "least_change_taken_as_resolved": "57%"}, "Tauc gap": {"bar": "missed, with an error in a change of 23%, against a bar of 9% and 39% for predicting no change", "least_change_taken_as_resolved": "26%"}, "mean bond length": {"bar": "missed, with an error in a change of 2.7% among films, against a bar of 2% and 22% for predicting no change", "least_change_taken_as_resolved": "4%"}, "mean coordination number": {"bar": "missed, with an error in a change of 13% (15% among films), against a bar of 10% and 69% for predicting no change", "least_change_taken_as_resolved": "17%"}}}, "atoms_in_the_cell": {"Nb": 16, "O": 72, "Ti": 16}, "density_g_per_cm3": 4.489, "youngs_modulus_gpa": 109.192, "mean_coordination": 5.75, "mean_bond_length_angstrom": 1.966, "formation_energy_ev_per_atom": -3.047, "static_dielectric_constant": 30.293, "refractive_index": 2.38, "tauc_gap_ev": 3.967, "bulk_modulus_gpa": 92.857, "shear_modulus_gpa": 41.868, "electronic_dielectric_constant": 5.331, "hse06_gap_between_levels_at_gamma_ev": 4.062, "failures": [], "structure_from_the_learned_potential": {"cubic_cell_side_angstrom": 10.876, "positions_angstrom": {"Nb": [[8.793, 2.56, 1.308], [4.078, 5.019, 3.3], [5.594, 3.226, 0.883], [6.489, 8.684, 6.028], [7.418, 10.346, 2.85], [1.981, 7.128, 0.829], [3.523, 0.096, 0.803], [2.39, 4.035, 7.885], [7.361, 8.762, 0.126], [10.784, 10.311, 0.3], [4.285, 8.377, 9.071], [0.558, 2.711, 10.13], [8.637, 4.294, 6.906], [2.032, 9.433, 5.833], [5.155, 0.571, 7.436], [1.484, 6.485, 4.465]], "O": [[9.789, 3.748, 10.78], [10.106, 1.352, 0.146], [2.55, 8.373, 7.539], [4.904, 7.091, 2.978], [6.767, 10.614, 6.335], [9.316, 0.852, 6.068], [2.544, 3.783, 3.936], [5.789, 4.286, 10.168], [0.295, 5.076, 3.887], [8.761, 0.306, 8.746], [5.957, 0.64, 9.11], [3.565, 10.158, 5.222], [6.627, 2.052, 7.4], [3.989, 9.555, 1.923], [4.993, 9.444, 7.595], [9.65, 6.159, 0.972], [5.94, 9.658, 3.848], [0.405, 10.01, 4.785], [5.25, 4.365, 4.533], [3.244, 6.008, 4.777], [2.455, 3.056, 9.458], [7.139, 0.998, 4.026], [4.762, 1.465, 0.514], [9.167, 9.898, 3.649], [2.85, 0.991, 2.319], [3.435, 7.435, 10.638], [0.657, 2.067, 3.871], [6.908, 10.614, 1.117], [2.402, 8.32, 4.09], [10.419, 7.373, 3.614], [1.756, 0.773, 10.733], [10.733, 6.97, 8.701], [3.848, 3.446, 1.928], [4.144, 3.987, 7.27], [7.536, 3.349, 5.553], [5.149, 6.763, 8.768], [1.041, 8.71, 0.835], [2.322, 6.207, 2.47], [3.376, 0.839, 7.931], [1.037, 5.888, 10.804], [1.134, 10.622, 7.073], [9.164, 6.113, 6.69], [7.156, 7.673, 7.429], [4.99, 7.894, 5.377], [6.666, 4.781, 7.459], [0.73, 7.74, 5.854], [7.41, 2.355, 10.7], [3.232, 9.965, 9.903], [0.318, 9.923, 9.363], [6.817, 6.857, 0.231], [5.684, 9.049, 10.158], [8.021, 8.19, 5.01], [5.011, 1.839, 5.806], [7.344, 8.38, 2.111], [9.44, 3.859, 2.428], [6.957, 2.929, 2.07], [2.493, 5.879, 8.478], [5.494, 5.07, 1.805], [1.213, 3.114, 1.067], [1.699, 2.868, 6.536], [0.335, 4.244, 8.911], [8.719, 3.066, 8.299], [9.184, 9.607, 0.699], [0.432, 1.462, 8.642], [7.864, 5.916, 3.118], [9.053, 1.132, 2.492], [8.419, 8.391, 9.535], [10.056, 3.608, 5.865], [8.455, 5.761, 9.173], [1.309, 5.393, 6.285], [0.516, 10.81, 2.13], [9.626, 9.068, 6.985]], "Ti": [[7.575, 1.393, 5.68], [2.136, 2.629, 2.506], [8.983, 7.533, 7.959], [1.31, 6.851, 7.585], [4.279, 8.742, 3.739], [6.557, 6.634, 2.102], [5.575, 3.508, 6.189], [10.075, 10.86, 7.537], [9.611, 5.712, 2.713], [9.821, 8.575, 4.851], [6.528, 5.587, 9.124], [10.587, 0.425, 3.557], [7.588, 1.661, 9.018], [1.895, 0.18, 8.867], [10.143, 5.488, 10.135], [0.814, 3.526, 5.106]]}}, "structure_relaxed_by_dft": {"cubic_cell_side_angstrom": 10.799, "positions_angstrom": {"Nb": [[8.716, 2.553, 1.297], [4.05, 4.971, 3.27], [5.535, 3.19, 0.858], [6.442, 8.634, 5.964], [7.371, 10.301, 2.808], [2.012, 7.075, 0.841], [3.494, 0.064, 0.792], [2.404, 4.022, 7.864], [7.265, 8.728, 0.089], [10.696, 10.217, 0.311], [4.19, 8.279, 8.924], [0.535, 2.687, 10.075], [8.595, 4.329, 6.957], [2.021, 9.382, 5.752], [5.118, 0.59, 7.349], [1.5, 6.401, 4.445]], "O": [[9.714, 3.736, 10.71], [9.997, 1.34, 0.144], [2.535, 8.323, 7.483], [4.879, 7.015, 2.954], [6.738, 10.557, 6.28], [9.288, 0.853, 5.957], [2.525, 3.759, 3.948], [5.724, 4.257, 10.048], [0.27, 5.022, 3.898], [8.673, 0.268, 8.664], [5.898, 0.644, 9.039], [3.545, 10.132, 5.142], [6.583, 2.055, 7.335], [3.97, 9.427, 1.903], [4.939, 9.39, 7.5], [9.573, 6.13, 0.965], [5.943, 9.548, 3.866], [0.412, 9.931, 4.729], [5.265, 4.354, 4.477], [3.249, 5.972, 4.799], [2.442, 3.048, 9.443], [7.043, 1.011, 3.974], [4.7, 1.446, 0.476], [9.079, 9.813, 3.648], [2.855, 0.95, 2.314], [3.464, 7.364, 10.579], [0.647, 2.045, 3.881], [6.787, 10.567, 1.09], [2.392, 8.254, 4.047], [10.359, 7.316, 3.556], [1.729, 0.758, 10.655], [10.671, 6.95, 8.689], [3.814, 3.386, 1.94], [4.157, 3.973, 7.273], [7.526, 3.357, 5.541], [5.086, 6.698, 8.627], [1.05, 8.647, 0.827], [2.315, 6.119, 2.478], [3.34, 0.857, 7.874], [1.069, 5.834, 10.746], [1.134, 10.554, 7.01], [9.193, 6.117, 6.609], [7.104, 7.635, 7.398], [4.932, 7.826, 5.365], [6.643, 4.774, 7.393], [0.74, 7.678, 5.808], [7.327, 2.356, 10.642], [3.169, 9.858, 9.811], [0.281, 9.839, 9.289], [6.752, 6.768, 0.145], [5.623, 8.97, 10.021], [7.975, 8.058, 4.978], [4.977, 1.855, 5.742], [7.24, 8.314, 2.047], [9.383, 3.824, 2.432], [6.873, 2.93, 2.084], [2.512, 5.885, 8.447], [5.401, 5.038, 1.72], [1.179, 3.069, 1.1], [1.728, 2.817, 6.54], [0.325, 4.24, 8.832], [8.677, 3.02, 8.295], [9.07, 9.577, 0.764], [0.398, 1.456, 8.573], [7.781, 5.86, 3.09], [8.962, 1.119, 2.489], [8.409, 8.317, 9.497], [9.987, 3.571, 5.909], [8.434, 5.669, 9.015], [1.303, 5.323, 6.276], [0.512, 10.764, 2.118], [9.569, 9.025, 6.911]], "Ti": [[7.546, 1.423, 5.614], [2.108, 2.579, 2.532], [8.918, 7.52, 7.883], [1.284, 6.792, 7.544], [4.263, 8.672, 3.701], [6.499, 6.566, 2.036], [5.568, 3.527, 6.144], [10.016, 0.03, 7.474], [9.539, 5.676, 2.709], [9.75, 8.477, 4.822], [6.483, 5.59, 9.096], [10.482, 0.431, 3.547], [7.535, 1.65, 8.954], [1.888, 0.154, 8.792], [10.1, 5.483, 10.055], [0.8, 3.482, 5.142]]}}, "run_times": ["melt and quench on the learned potential PET-MAD-S 1.6 (with VASP's single points, to correct its pressure), 6 runs (104 atoms): 4,145 to 6,263 s each on 4 vCPUs (AMD EPYC, Intel Xeon).", "r²SCAN+rVV10 relaxation in VASP, 6 runs (104 atoms): 454 to 1,644 s each on 16 vCPUs (AMD EPYC, Intel Xeon).", "r²SCAN response to a field in VASP, 4 runs (104 atoms): 1,837 to 4,402 s each on 16 vCPUs (AMD EPYC, Intel Xeon).", "r²SCAN response to a field in VASP (again, by damped steps, as the Born charges had missed their sum rule) (104 atoms): 4,666 s on 16 vCPUs (AMD EPYC).", "r²SCAN+rVV10 force constants in VASP, 4 runs (104 atoms): 670 to 1,038 s each on 16 vCPUs (AMD EPYC, Intel Xeon).", "r²SCAN+rVV10 elastic constants in VASP, 6 runs (104 atoms): 879 to 4,014 s each on 16 vCPUs (AMD EPYC, Intel Xeon).", "HSE06 levels in VASP, 4 runs (104 atoms): 205 to 499 s each on 16 vCPUs (AMD EPYC, Intel Xeon).", "r²SCAN optical spectrum in VASP, 4 runs (104 atoms): 530 to 1,083 s each on 16 vCPUs (AMD EPYC, Intel Xeon)."]}